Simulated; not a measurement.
{"formula": "Nb4Co2N", "space_group": "Fd-3m", "property": "phonon spectrum", "method": {"name": "harmonic phonons by finite displacements in r²SCAN", "program": "The DFT code for the forces and phonopy 4.13 for the interpolation, with our own scripts for the force constants and sums", "known_error": "In our tests on crystals that r²SCAN makes magnetic metals, the highest optical frequency at Γ, without any longitudinal shift, was typically 4% from the measured one and at worst 19% (12 crystals), but it gave a stable ferromagnet (hcp Co) a large imaginary mode in two programs."}, "notes": ["The force constants are from frozen waves at 3 distinct wavevectors, on a superlattice that is at least 16 Å across.", "The electrons are smeared by 0.15 eV, which weakens any anomaly that comes from the Fermi surface.", "The sums over the modes are given whether or not the crystal survives to each temperature, and leave out anharmonicity, thermal expansion, the electrons' part and the spins' part.", "The k-points can move a metal's low modes far: in our tests a denser mesh raised one by half in one metal, and made a large imaginary one real in another.", "The spectrum is that of this magnetic state, and weak moments that the real metal lacks could hide an instability.", "An instability that the Fermi surface causes between the calculated wavevectors could be missed, as could a weak one to a uniform strain.", "The Debye temperature is that of a Debye spectrum with the same mean frequency, and can lie far from the usual one, which rests on the sound waves.", "The dispersion's lines are in the reciprocal axes of the conventional cell, and run from Γ up to the wave that doubles the primitive cell. A point with * is interpolated, which is least sure for the lowest branches, and can make a real mode imaginary.", "The remaining notes are on the crystal's structure and ground state.", "r²SCAN can give a metal moments that are too large, or that the real one lacks, and can choose the wrong order."], "structure": {"origin_choice": 2, "cell": {"a": 11.601}, "sites": [["Nb", "16c", 0, 0, 0], ["Nb", "48f", 0.4385, 0.125, 0.125], ["Co", "32e", 0.2076, 0.2076, 0.2076], ["N", "16d", 0.5, 0.5, 0.5]], "relaxed_in": "r²SCAN", "starting_structure": "a calculated one from the Materials Project"}, "values": {"has_imaginary_modes": false, "highest_frequency_cm-1": 563, "optical_frequencies_at_gamma_cm-1": [80, 80, 93, 93, 93, 124, 124, 124, 142, 142, 142, 148, 148, 149, 149, 149, 151, 151, 151, 154, 154, 154, 163, 163, 167, 168, 168, 168, 178, 178, 178, 182, 182, 182, 187, 187, 187, 194, 194, 195, 195, 195, 204, 206, 206, 206, 209, 221, 222, 222, 222, 227, 227, 227, 227, 227, 227, 241, 241, 241, 244, 244, 244, 248, 248, 254, 262, 262, 262, 510, 510, 510, 521, 521, 521, 557, 557, 557, 562, 563, 563], "frequencies_at_zone_boundary_cm-1": {"L": [75, 75, 79, 79, 97, 97, 117, 122, 122, 123, 128, 128, 129, 132, 136, 138, 142, 142, 146, 146, 157, 157, 158, 160, 160, 166, 166, 166, 166, 166, 166, 174, 174, 180, 181, 182, 182, 184, 187, 187, 190, 190, 190, 192, 201, 201, 202, 202, 204, 204, 209, 214, 215, 215, 226, 226, 231, 234, 234, 234, 238, 238, 241, 244, 244, 246, 246, 254, 257, 264, 273, 273, 511, 521, 521, 536, 536, 540, 540, 541, 541, 559, 560, 560], "X": [80, 80, 91, 91, 109, 109, 111, 111, 118, 118, 129, 129, 129, 129, 148, 148, 149, 149, 150, 150, 156, 156, 156, 156, 158, 158, 164, 164, 165, 165, 173, 173, 173, 173, 179, 179, 181, 181, 183, 183, 184, 184, 196, 196, 202, 202, 203, 203, 209, 209, 211, 211, 214, 214, 227, 227, 230, 230, 234, 234, 235, 235, 245, 245, 245, 245, 252, 252, 255, 255, 281, 281, 518, 518, 534, 534, 541, 541, 541, 541, 543, 543, 559, 559]}, "dispersion_cm-1": {"(ζ, 0, 0)": {"ζ = 0": [0, 0, 0, 80, 80, 93, 93, 93, 124, 124, 124, 142, 142, 142, 148, 148, 149, 149, 149, 151, 151, 151, 154, 154, 154, 163, 163, 167, 168, 168, 168, 178, 178, 178, 182, 182, 182, 187, 187, 187, 194, 194, 195, 195, 195, 204, 206, 206, 206, 209, 221, 222, 222, 222, 227, 227, 227, 227, 227, 227, 241, 241, 241, 244, 244, 244, 248, 248, 255, 262, 262, 262, 510, 510, 510, 521, 521, 521, 557, 557, 557, 562, 563, 563], "ζ = 1/2*": [49, 49, 90, 90, 93, 95, 95, 107, 118, 118, 120, 134, 134, 138, 141, 145, 145, 145, 148, 151, 153, 155, 155, 157, 162, 162, 163, 163, 164, 172, 176, 176, 176, 182, 182, 182, 182, 183, 184, 189, 192, 193, 195, 195, 198, 201, 204, 204, 207, 208, 209, 209, 216, 217, 225, 227, 227, 227, 234, 234, 241, 244, 244, 244, 246, 247, 247, 247, 253, 257, 273, 273, 515, 515, 521, 525, 525, 528, 551, 551, 557, 557, 557, 562], "ζ = 1": [80, 80, 91, 91, 109, 109, 111, 111, 118, 118, 129, 129, 129, 129, 148, 148, 149, 149, 150, 150, 156, 156, 156, 156, 158, 158, 164, 164, 165, 165, 173, 173, 173, 173, 179, 179, 181, 181, 183, 183, 184, 184, 196, 196, 202, 202, 203, 203, 209, 209, 211, 211, 214, 214, 227, 227, 230, 230, 234, 234, 235, 235, 245, 245, 245, 245, 252, 252, 255, 255, 281, 281, 518, 518, 534, 534, 541, 541, 541, 541, 543, 543, 559, 559]}, "(ζ, ζ, 0)": {"ζ = 0": [0, 0, 0, 80, 80, 93, 93, 93, 124, 124, 124, 142, 142, 142, 148, 148, 149, 149, 149, 151, 151, 151, 154, 154, 154, 163, 163, 167, 168, 168, 168, 178, 178, 178, 182, 182, 182, 187, 187, 187, 194, 194, 195, 195, 195, 204, 206, 206, 206, 209, 221, 222, 222, 222, 227, 227, 227, 227, 227, 227, 241, 241, 241, 244, 244, 244, 248, 248, 255, 262, 262, 262, 510, 510, 510, 521, 521, 521, 557, 557, 557, 562, 563, 563], "ζ = 1/2*": [66, 68, 91, 92, 97, 100, 105, 116, 121, 122, 123, 128, 131, 136, 139, 140, 141, 144, 148, 149, 149, 156, 157, 162, 163, 163, 165, 168, 168, 169, 173, 175, 175, 175, 179, 181, 184, 185, 185, 186, 191, 191, 194, 196, 198, 200, 201, 202, 206, 207, 207, 211, 212, 215, 223, 227, 227, 234, 234, 235, 237, 243, 244, 244, 245, 245, 248, 252, 257, 257, 273, 277, 515, 521, 524, 526, 527, 539, 539, 552, 552, 556, 556, 560], "ζ = 1": [80, 80, 91, 91, 109, 109, 111, 111, 118, 118, 129, 129, 129, 129, 148, 148, 149, 149, 150, 150, 156, 156, 156, 156, 158, 158, 164, 164, 165, 165, 173, 173, 173, 173, 179, 179, 181, 181, 183, 183, 184, 184, 196, 196, 202, 202, 203, 203, 209, 209, 211, 211, 214, 214, 227, 227, 230, 230, 234, 234, 235, 235, 245, 245, 245, 245, 252, 252, 255, 255, 281, 281, 518, 518, 534, 534, 541, 541, 541, 541, 543, 543, 559, 559]}, "(ζ, ζ, ζ)": {"ζ = 0": [0, 0, 0, 80, 80, 93, 93, 93, 124, 124, 124, 142, 142, 142, 148, 148, 149, 149, 149, 151, 151, 151, 154, 154, 154, 163, 163, 167, 168, 168, 168, 178, 178, 178, 182, 182, 182, 187, 187, 187, 194, 194, 195, 195, 195, 204, 206, 206, 206, 209, 221, 222, 222, 222, 227, 227, 227, 227, 227, 227, 241, 241, 241, 244, 244, 244, 248, 248, 255, 262, 262, 262, 510, 510, 510, 521, 521, 521, 557, 557, 557, 562, 563, 563], "ζ = 1/4*": [43, 43, 79, 87, 87, 93, 93, 105, 120, 122, 122, 137, 137, 137, 139, 143, 143, 147, 147, 149, 153, 153, 158, 158, 161, 161, 161, 163, 171, 171, 173, 180, 180, 181, 182, 182, 183, 183, 185, 189, 192, 194, 194, 196, 200, 200, 202, 203, 203, 208, 208, 216, 216, 216, 227, 227, 229, 231, 231, 233, 243, 243, 243, 243, 243, 246, 246, 248, 256, 263, 268, 268, 511, 518, 518, 523, 523, 527, 553, 553, 553, 560, 561, 561], "ζ = 1/2": [75, 75, 79, 79, 97, 97, 117, 122, 122, 123, 128, 128, 129, 132, 136, 138, 142, 142, 146, 146, 157, 157, 158, 160, 160, 166, 166, 166, 166, 166, 166, 174, 174, 180, 181, 182, 182, 184, 187, 187, 190, 190, 190, 192, 201, 201, 202, 202, 204, 204, 209, 214, 215, 215, 226, 226, 231, 234, 234, 234, 238, 238, 241, 244, 244, 246, 246, 254, 257, 264, 273, 273, 511, 521, 521, 536, 536, 540, 540, 541, 541, 559, 560, 560]}}, "density_of_states": {"bin_width_cm-1": 40, "percent_of_modes": [0, 2, 9, 18, 26, 18, 13, 0, 0, 0, 0, 0, 2, 12, 0]}, "mean_frequency_cm-1": 232, "mean_frequency_by_element_cm-1": {"Nb": 188, "Co": 175, "N": 521}, "debye_temperature_of_the_mean_frequency_K": 445, "widest_gap_cm-1": 229, "branch_groups": [{"branches": 72, "range_cm-1": [0, 281], "kinetic_energy_percent": {"Nb": 66, "Co": 33}}, {"branches": 12, "range_cm-1": [510, 563], "kinetic_energy_percent": {"N": 95}}], "zero_point_energy_meV_per_atom": 43.1, "vibrational_free_energy_meV_per_atom": {"50 K": 43, "100 K": 41, "200 K": 27, "298 K": 4, "600 K": -109, "1000 K": -317}, "vibrational_entropy_J_per_K_mol_atoms": {"50 K": 1.5, "100 K": 7.3, "200 K": 18.7, "298 K": 27.0, "600 K": 43.3, "1000 K": 55.8}, "isochoric_heat_capacity_J_per_K_mol_atoms": {"50 K": 4.3, "100 K": 12.7, "200 K": 19.6, "298 K": 22.1, "600 K": 24.1, "1000 K": 24.6}, "isochoric_specific_heat_at_298_K_J_per_g_K": 0.307, "mean_on_site_force_constant_N_per_m": {"Nb": 216, "Co": 114, "N": 230}, "rms_displacement_along_one_axis_at_298_K_Å": {"Nb": 0.06, "Co": 0.075, "N": 0.063}, "rms_displacement_along_one_axis_at_0_K_Å": {"Nb": 0.033, "Co": 0.042, "N": 0.05}}, "ground_state": {"method": "r²SCAN", "program": "dft", "energy_above_hull_meV_per_atom": 0, "magnetic_order": "ferromagnetic"}, "notes_on_the_results": {"notes": ["The zone's boundary is listed only where a wave doubles the cell. The softest mode there has 54% of its kinetic energy on Nb and 46% on Co, and moves the atoms mostly across the wavevector.", "The forces are those of its calculated ferromagnetic order at 0 K."]}, "run_times": {"this_property": ["r²SCAN single point, 26 runs (spin-polarised): from 16 s (28 atoms, 6×6×6 k-mesh) to 16 min (56 atoms, 108 k-points) on 16 vCPUs, summing to 2.7 h.", "phonopy, phonon spectrum and thermal properties from given force constants (28 atoms): 2 s on 4 vCPUs (Intel Xeon).", "phonopy, phonon density of states from given force constants (28 atoms): 2 s on 4 vCPUs (Intel Xeon).", "phonopy, phonon dispersion from given force constants (28 atoms): 2 s on 4 vCPUs (Intel Xeon).", "Together these used 44 vCPU-hours."]}}